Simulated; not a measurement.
{"formula": "K3IrBr6", "space_group": "P2_1/c", "property": "Mössbauer parameters", "of": {"nucleus": "193Ir"}, "method": {"name": "r²SCAN+rVV10", "program": "dft", "known_error": "These runs use's own PAW data, which differ from the ground state's."}, "notes": ["Spin–orbit coupling is left out, which can move the gradients at and beside Ir. In our tests it moved some heavy elements' by next to nothing, and Bi's in Bi₂Se₃ by over half.", "The remaining notes are on the crystal's structure and ground state.", "In our tests on compounds of Rh, Ir, Pd, Pt or Au with oxygen or a halogen, the gap in r²SCAN+rVV10 was typically 30 to 50% narrower than HSE06's, which may itself be too wide.", "With spin–orbit coupling a gap in r²SCAN+rVV10 is usually too narrow, so it needn't be nearer the real one than the gap without."], "values": {"sites": {"Ir": {"isomer_shift_mm_per_s": -2.06, "quadrupole_splitting_mm_per_s": 0.27, "Vzz_1e21_V_per_m2": 1.76, "asymmetry": 0.2, "Vzz_axis": "towards a neighbouring Br"}}}, "structure": {"cell": {"a": 7.339, "b": 7.897, "c": 12.969, "beta": 123.81}, "sites": [["K", "2a", 0, 0, 0], ["K", "4e", 0.2908, 0.0905, 0.7577], ["Ir", "2d", 0.5, 0, 0.5], ["Br", "4e", 0.1743, 0.0214, 0.2812], ["Br", "4e", 0.2681, 0.6598, 0.0533], ["Br", "4e", 0.3994, 0.2246, 0.0518]], "relaxed_in": "r²SCAN+rVV10", "starting_structure": "a calculated one from the Alexandria database"}, "ground_state": {"method": "r²SCAN+rVV10", "program": "dft", "energy_above_hull_meV_per_atom": 32, "magnetic_order": "none"}, "notes_on_the_results": {"notes": ["The parameters are for atoms at rest. Velocities are for the γ ray of 73 keV. The splitting has the sign of eQVzz, for the ground level's tabulated quadrupole moment Q of +751 mb (Stone, IAEA, INDC(NDS)-0833, 2021).", "By Löwdin's projections in the DFT code, Ir's d orbitals hold 7.77 electrons, and dxy + dx²−y² − (dxz + dyz)/2 − dz² is +0.01, with z along the axis of Vzz. These counts move charge from anions to cations, so they compare only between sites with like neighbours, and to about 0.03 electron. A positive imbalance makes Vzz more positive, but uneven p orbitals, which aren't counted, often outweigh it.", "The isomer shift is against Ir metal, from the density at the nucleus by a straight line that is fitted to the measured shifts of 7 sites. So few sites make the known error itself unsure, and five of them are complex ions, which we calculated in salts of our own choice."]}, "run_times": {"this_property": ["r²SCAN+rVV10 single point with electric field gradients (20 atoms, 72 k-points): 52 s on 4 vCPUs (Intel Xeon).", "r²SCAN+rVV10 single point (20 atoms, 72 k-points): 27 s on 16 vCPUs (Intel Xeon).", "Together these used 11 vCPU-minutes."]}}